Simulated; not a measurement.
{"formula": "AlPO4", "space_group": "P2/c", "property": "elastic stiffness", "method": {"name": "r²SCAN, from the stresses under strains of about 1% with the atoms relaxed, at 0 K", "program": "dft", "known_error": "In our tests of r²SCAN on semiconductors and insulators without moments, the bulk modulus was typically 6% from the measured one (167 crystals), and the shear modulus 4%, mostly too high (57)."}, "notes": ["The constants are the independent ones, in Voigt's notation, with x along a and y in the plane of a and b.", "The first three moduli are a polycrystal's, as Hill's means of Reuss's and Voigt's bounds, and they give the sound speeds and the Debye temperature. The hydrostatic bulk modulus is a single crystal's, in the limit of zero pressure. The minimum conductivity is Cahill's estimate of what vibrations alone would carry in the same solid fully disordered, at high temperature, and isn't the crystal's.", "An elastically stable crystal can still have unstable vibrations.", "The remaining notes are on the crystal's structure and ground state.", "The gap in r²SCAN is typically 20 to 30% too narrow, by our tests."], "values": {"bulk_modulus_GPa": 23.3, "shear_modulus_GPa": 23.8, "young_modulus_GPa": 53.3, "poisson_ratio": 0.12, "elastically_stable": true, "elastic_constants_GPa": {"C11": 85.1, "C12": 4.7, "C13": 7.7, "C22": 54.2, "C23": -1.3, "C33": 55.7, "C44": 10.7, "C55": 32.7, "C66": 26.6, "C15": -5.3, "C25": 5.1, "C35": 2.5, "C46": -1.8}, "density_g_per_cm3": 2.62, "hydrostatic_bulk_modulus_GPa": 22.4, "bulk_modulus_bounds_GPa": [22.4, 24.1], "shear_modulus_bounds_GPa": [21.4, 26.3], "universal_anisotropy_index": 1.2, "bulk_over_shear_modulus": 0.98, "young_moduli_along_x_y_z_GPa": [82.4, 53.0, 54.6], "linear_compressibilities_along_x_y_z_per_TPa": [9.01, 18.3, 17.3], "longitudinal_sound_speed_km_per_s": 4.58, "transverse_sound_speed_km_per_s": 3.01, "mean_sound_speed_km_per_s": 3.3, "debye_temperature_K": 419, "minimum_lattice_thermal_conductivity_W_per_m_K": 1.1}, "measured": ["Measured on AlPO4 (α-quartz type, P3121): Debye temperature 492.5 K (298 K, from elastic constants, ultrasonic pulse).", "Measured on AlPO4 (α-quartz type, P3121): Poisson's ratio 0.09 (298 K, Hill average from single-crystal constants, ultrasonic pulse).", "Measured on AlPO4 (berlinite, P3121): bulk modulus 36 GPa (single crystal, isothermal, pressure derivative assumed 4, static compression).", "Measured on AlPO4 (berlinite, P3121): density 2.64 g/cm³.", "Measured on AlPO4 (phase not stated): density 2618 kg/m³ (single crystal).", "Measured on AlPO4 (phase not stated): density 2.56 g/cm³ (specific gravity).", "Measured on AlPO4 (α-quartz type, P3121): longitudinal speed of sound 5.29 km/s (298 K, Hill average from single-crystal constants, ultrasonic pulse).", "Measured on AlPO4 (berlinite, P3121): shear modulus 33 GPa (single crystal, 298 K, isotropic average).", "Measured on AlPO4 (berlinite, P3121): shear modulus 33 GPa (298 K, isotropic average, constant electric field).", "Measured on AlPO4 (α-quartz type, P3121): transverse speed of sound 3.55 km/s (298 K, Hill average from single-crystal constants, ultrasonic pulse)."], "structure": {"cell": {"a": 10.88, "b": 4.872, "c": 8.74, "beta": 90.26}, "sites": [["Al", "2e", 0, 0.0372, 0.25], ["Al", "4g", 0.3342, 0.2446, 0.9844], ["P", "2f", 0.5, 0.4623, 0.25], ["P", "4g", 0.1668, 0.2605, 0.5154], ["O", "4g", 0.0689, 0.2374, 0.3904], ["O", "4g", 0.1145, 0.1649, 0.6683], ["O", "4g", 0.205, 0.4395, 0.0307], ["O", "4g", 0.2809, 0.0916, 0.4731], ["O", "4g", 0.3977, 0.3546, 0.8127], ["O", "4g", 0.4473, 0.2777, 0.1247]], "relaxed_in": "r²SCAN", "starting_structure": "a measured one from the Crystallography Open Database"}, "ground_state": {"method": "r²SCAN", "program": "dft", "energy_above_hull_meV_per_atom": 0, "magnetic_order": "none"}, "run_times": {"this_property": ["r²SCAN relaxation in a fixed cell for the elastic constants, 9 runs (36 atoms, 48 k-points): from 19 s (3 steps) to 34 s (5 steps) on 16 vCPUs, summing to 4.2 min."]}}